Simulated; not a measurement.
{"formula": "SrGaAsO", "space_group": "P6_3mc", "property": "relaxed structure and formation energy", "method": {"name": "r²SCAN", "program": "dft", "known_error": "On compounds other than oxides and halides in our tests, it missed measured formation enthalpies by 0.06 eV per atom and volumes by 1.6% on average. Its competing phases and elements may have used any of our builds. Put on one zero, their energies agreed within 0.13 meV per atom in nine of ten, but about one magnetic run in fifty ended in another state."}, "notes": ["A learned potential took the relaxation's first steps, and DFT finished it. No distortion of lower symmetry was looked for, except any that an order of spins or orbitals brings, so the crystal may be unstable against one.", "The hull is built from a list of measured and predicted phases of these elements, in the same method. Most of those were relaxed by a learned potential and then loosely by DFT, which in a few left the potential's cell as it was.", "Our list of phases has no other structure of this formula, so none was compared.", "The gap in r²SCAN is typically 20 to 30% too narrow, by our tests."], "structure": {"cell": {"a": 4.024, "c": 11.828}, "sites": [["Sr", "2b", "1/3", "2/3", 0], ["Ga", "2a", 0, 0, 0.2206], ["As", "2b", "1/3", "2/3", 0.2951], ["O", "2a", 0, 0, 0.0636]], "relaxed_in": "r²SCAN", "before_relaxation": {"source": "a calculated one from the Alexandria database", "space_group": "P6_3mc", "cell": {"a": 4.063, "c": 12.001}, "sites": [["Sr", "2b", "1/3", "2/3", 0], ["Ga", "2a", 0, 0, 0.2192], ["As", "2b", "1/3", "2/3", 0.2947], ["O", "2a", 0, 0, 0.0622]]}}, "values": {"formation_energy_eV_per_atom": -1.802, "energy_above_hull_meV_per_atom": 0, "cohesive_energy_eV_per_atom": 4.39, "band_gap_eV": 1.78, "gap_is_direct": true, "least_direct_gap_eV": 1.78, "density_g_per_cm3": 4.97, "volume_Å3_per_atom": 20.73, "magnetic_order": "none", "dimensions_of_bonding": 3, "is_polar": true, "nearest_neighbours_Å": {"Ga–O": 1.86, "Sr–O": 2.44, "Ga–As": 2.48}, "neighbours": {"Sr": "3 O at 2.44 Å and 3 As at 3.36 Å [1 more As at 3.49 Å]", "Ga": "1 O at 1.86 Å and 3 As at 2.48 Å [GaOAs₃ tetrahedron]", "As": "3 Ga at 2.48 Å and 3 Sr at 3.36 Å", "O": "1 Ga at 1.86 Å and 3 Sr at 2.44 Å"}, "shortest_distances_of_other_pairs_Å": {"Sr–Ga": 3.49}, "lowest_mixture_of_other_formulas": [{"formula": "GaAs", "space_group": "F-43m", "share_of_atoms": 0.5, "formation_energy_eV_per_atom": -0.454, "structure_is_from": "the Materials Project"}, {"formula": "SrO", "space_group": "Fm-3m", "share_of_atoms": 0.5, "formation_energy_eV_per_atom": -2.976, "structure_is_from": "the Materials Project"}], "energy_above_that_mixture_meV_per_atom": -87}, "notes_on_the_results": {"notes": ["Through its 3 As and 3 O, Sr shares edges with 6 Sr and 3 Ga, and corners with 6 Ga. Through its 3 As and 1 O, Ga shares edges with 3 Sr, and corners with 6 Sr and 6 Ga (Ga–As–Ga 108°).", "The formation energy is relative to fcc Sr (ferromagnetic in r²SCAN, unlike the real metal; the moments lower that metal by about 8 meV per Sr atom), α-Ga, black As (not its usual form) and O₂ molecules.", "The relaxed crystal is itself among the listed phases, one from Alexandria.", "No moments survive from a start with parallel spins.", "The band gap is direct, at Γ."]}, "run_times": {"relaxation_and_ground_state": ["The learned potential PET-MAD, first guess at the structure, which DFT may not use (8 atoms): 16 s on 4 vCPUs (Intel Xeon).", "r²SCAN single point, 2 runs (8 atoms): 11 s (72 k-points, spin-polarised) and 13 s (324 k-points) on 4 vCPUs (AMD EPYC).", "r²SCAN relaxation (8 atoms, 72 k-points, 5 steps): 14 s on 4 vCPUs (AMD EPYC).", "r²SCAN single point with band energies, 2 runs (8 atoms, 72 k-points): 9 s (bands at 3 k-points) and 17 s (bands at 48 k-points) on 4 vCPUs (AMD EPYC).", "Together these used 5.3 vCPU-minutes."]}}